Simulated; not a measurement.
{"property": "core-level binding energies and their shifts (XPS)", "surface": "bare monoclinic HfO₂(001)", "species": "HCOOH (formic acid), after a reaction on the surface. It is split into CHO2 (bonded to the surface's Hf) and H (bonded to the surface's O). Within the adsorbate 1 O–H bond opened. Within the slab 1 Hf–O bond opened and 1 Hf–O bond formed.", "structure_from": "r²SCAN+rVV10 in our DFT code relaxed it, after a search with a learned potential. That search was for the whole adsorbate and met this product on the way, so other products may lie lower, and the barrier to it wasn't calculated. In that functional it lies at -3.48 eV from the clean slab and the free adsorbate.", "series": ["Core levels of the products of the adsorption of HCOOH on monoclinic HfO₂(001), changing how the surface is ended"], "slab": "The slab was cut from the bulk crystal, with 4 trilayers, of which the lowest is held. Its back is bare and relaxed. Here its cell has 66 O, 32 Hf, C and 2 H in all, on 1.06 nm², which makes 0.95 of the added species per nm². The clean face is metastable, as a rearranged form of a slab of 96 atoms lies about 0.4 eV lower in r²SCAN+rVV10.", "definition": "A binding energy is the energy that takes one electron out of that atom's core shell, with the other electrons relaxed and the nuclei held, as in the main line of an X-ray photoelectron spectrum (XPS). It counts from the clean face's vacuum level, with the substrate's own lines held where they are on the clean face, as spectra are aligned in practice. A measured spectrum counts from the sample's Fermi level, and so lies several eV lower, so it's the distances between the lines here, the substrate's included, that compare with one. A shift is this line less the other, so that a positive one is a higher binding energy. Its initial-state part is the change in the depth of the shell's Kohn–Sham level without a hole, and its final-state part is the rest, which is negative where the hole is better screened. Satellites, multiplets and vibrations are left out.", "method": "Plane-wave PAW DFT in VASP 6.6.1, in r²SCAN, HSE06 and PBEsol, all on that one structure, with a cutoff of 450 eV, real-space projectors, Gaussian smearing of 0.05 eV, the Γ point, and the Coulomb kernel cut off across the vacuum. The PAW files are O, Hf_sv_GW, C and H. Each energy is the difference of two self-consistent total energies, with and without the hole (ΔSCF). The hole is spherical and has no spin, and the rest of the core is frozen. The runs have no spin. The electron leaves the slab. Our own classical correction turns the thin slab, with a hole in every cell, into a thick solid with one hole. It treats the hole as a charge in a layered dielectric (after Komsa and Pasquarello, Phys. Rev. Lett. 110, 095505, 2013), whose permittivity is the slab's own answer to a field in r²SCAN. With a hole the bands' fillings are held, with few or no empty bands, so VASP's warnings of too few bands and of their order are expected. The energy is minimised until a step gains under 3 meV, or for at most 16 steps (twice, if those still gain over 30), in PBEsol from the ground state's orbitals, and then in each other functional from the last one's. That aims at the state which grows out of the ground state, though where the hole pulls an empty level down, electrons can drift into it. Charges are Bader's, from critic2, and count the hole's own. They're only a rough guide to a shift, since a hole makes its atom's basin swell, and the border between two atoms of one element moves easily. So a species' gain of Bader electrons overstates what the hole draws from the slab, most of all where its atom is bonded to the surface. A bond here is a distance within about 0.4 Å of the sum of two covalent radii.", "scale": "The calculation gives only differences, so each functional is made to match one measured line of each element, which no shift depends on: O 1s at 539.9 eV in H2O gas (as given by Ozaki et al., 2016); C 1s at 290.84 eV in CH4 gas (as given by Wang and Chong, 2025); Hf 4f7/2 at 14.2 eV from the Fermi level in hafnium (as given by the X-Ray Data Booklet), with HSE06 made to match r²SCAN on HfCl4 gas instead. ", "known_errors": "Our lab check was on OH, water and small molecules on oxides, half of them on TiO₂. r²SCAN missed 14 measured shifts between two lines of one element in one sample by 0.30 eV on average, or 11% of their mean size (HSE06 by 0.31 eV and PBEsol by 0.29 eV), and by 1.1 at most, and had the right sign in 14 of the 14 of 0.2 eV or more. It missed 4 distances between lines of unlike elements by 0.34 eV on average, or 0.16% (HSE06 by 0.26 eV and PBEsol by 0.53 eV), and by 0.5 at most. That met our own marks. It had no case like this one, with such a species on this sort of substrate, so these values' errors may be larger. A transition metal's own line in a compound is less sure: r²SCAN missed 6 measured shifts of Ti, Cr, Fe and Co between gases by 0.45 eV on average, or 18% (HSE06 by 0.30 eV). The scale of Hf is set in a metallic crystal, and carries over to other materials less well. On such scales r²SCAN's binding energies of gases were off from measurements by -0.1 to +0.1 eV for Sn, -1.2 to -0.3 eV for Ti, -1.1 to -0.3 eV for Cr, +0.3 to +0.4 eV for Fe and +0.2 to +0.9 eV for Co (at most 0.3%), and no other element was tested. A distance between such a line and another element's has that error too, and shifts between like compounds should be surer. On the molecules by which we chose the PAW files, r²SCAN's shifts differed on average from those of all-electron PySCF, whose whole core relaxes, by 0.03 eV for O (2%; 8 molecules; 0.05 eV in the final-state part alone), 0.05 eV for C (1%; 10 molecules; 0.03 eV in the final-state part alone) and 0.04 eV for Hf (2%; 3 molecules; 0.25 eV in the final-state part alone). In tests on a few insulators and semiconductors, a line moved by 0.03 eV on average and 0.16 at most with the holes twice as far apart, at the same coverage (21 holes, in PBEsol); by 0.03 eV on average and 0.10 at most with a thicker slab (9 holes, in PBEsol); by 0.01 eV on average and 0.08 at most with a finer k-mesh (15 holes, in PBEsol); by 0.03 eV on average and 0.13 at most with a cutoff of 600 eV and exact projectors (9 holes, in r²SCAN). Between our thin slabs of one compound, the distance of the substrate's own lines from each other varies by up to about 0.4 eV (0.7 in SrTiO₃). No shift of a surface species from a free molecule was checked against measurements, and such a one also has the error of the face's vacuum level. The lines are for this coverage, and include the field of the species in the other cells. In three PBEsol tests outside metals, a quarter of the coverage moved a line by 0.14 to 0.37 eV, or 14 to 27% of the species' change to the vacuum level. A line also depends on its structure: bonds 0.02 Å shorter moved one molecule's Hf 4f by 0.22 eV.", "substrate": {"about": "Its own lines are of a hole on one atom near the clean slab's middle, which is only 5 Å under its outermost atoms, moved by their initial-state shifts to the mean of that element's atoms there.", "binding_energy_eV": {"Hf 4f7/2": {"r²SCAN": 22.11, "HSE06": 22.1, "PBEsol": 21.76}, "O 1s": {"r²SCAN": 536.05, "HSE06": 536.04, "PBEsol": 536.18}}, "standard_deviation_of_those_atoms'_levels_in_r²SCAN_eV": {"Hf": 0.02, "O": 0.19}, "electronic_permittivity_in_the_slab's_middle_in_r²SCAN": 4.2, "change_of_the_vacuum_level_from_the_clean_face's_in_r²SCAN_eV": -0.38}, "lines": [{"line": "O 1s", "atom": "O1", "which_is": "O in CHO2, bonded to C, and to Hf of the surface", "atoms_like_it_with_itself": 2, "bond_lengths_ang": {"C": [1.24], "surface Hf": [2.25]}, "height_over_the_clean_face's_outermost_heavy_atom_ang": 0.6, "binding_energy_eV": {"r²SCAN": 538.33, "HSE06": 538.33, "PBEsol": 538.34}, "shifts": [{"from": "the substrate's own line", "eV": {"r²SCAN": 2.29, "HSE06": 2.29, "PBEsol": 2.15}, "initial-state_part_in_r²SCAN_eV": 1.23, "final-state_part_in_r²SCAN_eV": 1.06}, {"from": "free HCOOH's O bonded to C", "eV": {"r²SCAN": -0.55, "HSE06": -0.54, "PBEsol": -0.62}, "initial-state_part_in_r²SCAN_eV": 1.55, "final-state_part_in_r²SCAN_eV": -2.1}], "in_r²SCAN": {"bader_charge_without_and_with_the_hole_e": [-1.25, -0.73], "species'_gain_of_bader_electrons_with_the_hole": 0.27, "range_of_the_like_atoms'_initial-state_shifts_from_this_one_eV": [0.0, 0.22], "correction_for_the_hole's_images_already_included_eV": 3.06}}, {"line": "C 1s", "atom": "C2", "which_is": "C in CHO2, bonded to H and 2 O", "atoms_like_it_with_itself": 1, "bond_lengths_ang": {"H": [1.09], "O": [1.24, 1.28]}, "height_over_the_clean_face's_outermost_heavy_atom_ang": 1.1, "doubt": "Its energy was slow to settle, probably as electrons drifted into a level that the hole pulls down. So every functional's value may include some or all of that transfer, and a measured line may be split, or lie higher. ", "binding_energy_eV": {"r²SCAN": 294.84, "HSE06": 295.22, "PBEsol": 294.58}, "shifts": [{"from": "free HCOOH's C bonded to H and 2 O", "eV": {"r²SCAN": -0.89, "HSE06": -0.69, "PBEsol": -1.01}, "initial-state_part_in_r²SCAN_eV": 1.42, "final-state_part_in_r²SCAN_eV": -2.31}], "in_r²SCAN": {"bader_charge_without_and_with_the_hole_e": [1.69, 0.55], "species'_gain_of_bader_electrons_with_the_hole": 0.4, "correction_for_the_hole's_images_already_included_eV": 3.06}}, {"line": "Hf 4f7/2", "atom": "Hf3", "which_is": "surface Hf bonded to 6 O, and to O of the species", "atoms_like_it_with_itself": 1, "bond_lengths_ang": {"O": [1.99, 2.07, 2.11, 2.18, 2.21, 2.31], "species O": [2.25]}, "height_over_the_clean_face's_outermost_heavy_atom_ang": -1.1, "binding_energy_eV": {"r²SCAN": 22.43, "HSE06": 22.41, "PBEsol": 22.07}, "shifts": [{"from": "the substrate's own line", "eV": {"r²SCAN": 0.31, "HSE06": 0.31, "PBEsol": 0.31}, "initial-state_part_in_r²SCAN_eV": 0.1, "final-state_part_in_r²SCAN_eV": 0.21}], "in_r²SCAN": {"bader_charge_without_and_with_the_hole_e": [2.66, 2.82], "correction_for_the_hole's_images_already_included_eV": 2.84}}, {"line": "O 1s", "atom": "O4", "which_is": "surface O bonded to H and 2 Hf", "atoms_like_it_with_itself": 1, "bond_lengths_ang": {"H": [0.96], "Hf": [2.11, 2.13]}, "height_over_the_clean_face's_outermost_heavy_atom_ang": 0.2, "binding_energy_eV": {"r²SCAN": 537.69, "HSE06": 537.66, "PBEsol": 537.7}, "shifts": [{"from": "the substrate's own line", "eV": {"r²SCAN": 1.64, "HSE06": 1.62, "PBEsol": 1.52}, "initial-state_part_in_r²SCAN_eV": 0.49, "final-state_part_in_r²SCAN_eV": 1.15}], "in_r²SCAN": {"bader_charge_without_and_with_the_hole_e": [-1.3, -0.79], "correction_for_the_hole's_images_already_included_eV": 2.98}}, {"line": "Hf 4f7/2", "atom": "Hf5", "which_is": "surface Hf bonded to 4 O, and to O of the species", "atoms_like_it_with_itself": 1, "bond_lengths_ang": {"O": [1.92, 1.95, 2.07, 2.13], "species O": [2.07]}, "height_over_the_clean_face's_outermost_heavy_atom_ang": -0.9, "binding_energy_eV": {"r²SCAN": 22.25, "HSE06": 22.25, "PBEsol": 21.91}, "shifts": [{"from": "the substrate's own line", "eV": {"r²SCAN": 0.13, "HSE06": 0.15, "PBEsol": 0.15}, "initial-state_part_in_r²SCAN_eV": -0.15, "final-state_part_in_r²SCAN_eV": 0.28}], "in_r²SCAN": {"bader_charge_without_and_with_the_hole_e": [2.57, 2.72], "correction_for_the_hole's_images_already_included_eV": 2.85}}, {"line": "Hf 4f7/2", "atom": "Hf6", "which_is": "surface Hf bonded to 6 O", "atoms_like_it_with_itself": 1, "bond_lengths_ang": {"O": [2.04, 2.05, 2.11, 2.12, 2.13, 2.23]}, "height_over_the_clean_face's_outermost_heavy_atom_ang": -0.9, "binding_energy_eV": {"r²SCAN": 22.14, "HSE06": 22.13, "PBEsol": 21.8}, "shifts": [{"from": "the substrate's own line", "eV": {"r²SCAN": 0.03, "HSE06": 0.03, "PBEsol": 0.04}, "initial-state_part_in_r²SCAN_eV": -0.18, "final-state_part_in_r²SCAN_eV": 0.21}], "in_r²SCAN": {"bader_charge_without_and_with_the_hole_e": [2.65, 2.79], "correction_for_the_hole's_images_already_included_eV": 2.83}}], "agreement_of_the_functionals": {"shifts_whose_sign_they_agree_on": 6, "shifts_whose_sign_they_disagree_on": 0, "other_shifts_within_0.1_eV_of_zero_in_one_or_more": 1, "their_mean_span": "0.10 eV, or 12% of the shifts' mean size"}, "clean_face's_top_atoms'_binding_energies_in_r²SCAN_eV": ["O bonded to 2 Hf, 0.3 Å deep: 535.15", "Hf bonded to 5 O, 0.9 Å deep: 22.14", "Hf bonded to 6 O, 1.1 Å deep: 21.97", "O bonded to 3 Hf, 1.7 Å deep: 536.33", "O bonded to 4 Hf, 2.0 Å deep: 536.36", "O bonded to 4 Hf, 2.6 Å deep: 536.13"], "structure": {"about": "In Å, with z along the outward normal. The atoms with lines are numbered, and the rest of the species and the slab's nearest atoms follow.", "cell_ang": [[10.179, 0.0, 0.0], [0.0, 10.368, 0.0], [0.0, 0.0, 22.0]], "atoms": ["O1 0.00 0.00 0.00", "C2 -0.90 0.74 0.43", "Hf3 1.46 0.02 -1.72", "O4 2.01 1.65 -0.49", "Hf5 -1.90 3.16 -1.50", "Hf6 3.41 2.88 -1.52", "O -1.17 1.89 -0.04", "H -1.49 0.40 1.29", "H 1.55 1.95 0.30", "O -3.00 4.42 -0.56", "O -0.41 4.22 -2.19", "O 2.46 -1.32 -0.65", "O 4.67 4.30 -2.28", "O 2.29 4.37 -0.64", "O -2.41 1.51 -2.64", "O -0.21 -1.03 -2.36", "O 5.11 1.75 -1.01", "O 2.84 1.30 -2.81", "O -2.81 4.03 -3.22", "O 2.40 -1.25 -3.26", "O 2.34 3.86 -3.21", "O 0.36 1.18 -3.39", "O -2.78 -0.92 -0.66", "Hf -1.54 -2.21 -1.54", "Hf -4.06 5.58 -1.79", "Hf -1.24 5.08 -4.11", "Hf 3.69 -2.40 -1.66", "Hf 3.81 5.05 -4.09", "Hf -3.50 2.48 -4.49", "Hf 3.89 -0.09 -4.17", "Hf 1.57 2.40 -4.42", "Hf -1.13 -0.06 -4.07"]}, "run_times": ["the ground state of a slab in VASP, in PBEsol and then r²SCAN and then HSE06, with its answer to a field (101 atoms): 1,470 s on 16 vCPUs (AMD EPYC).", "a core hole of a slab in VASP, in PBEsol and then r²SCAN and then HSE06, 6 runs (101 atoms): 839 to 1,404 s each on 16 vCPUs (AMD EPYC, Intel Xeon)."]}